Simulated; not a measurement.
{"formula": "Hg2SiS4", "space_group": "I-42m", "property": "relaxed structure and formation energy", "method": {"name": "r²SCAN+rVV10", "program": "dft"}, "notes": ["A learned potential took the relaxation's first steps, and DFT finished it. No distortion of lower symmetry was looked for, except any that an order of spins or orbitals brings, so the crystal may be unstable against one.", "The values with spin–orbit coupling rest on a further run, with no atom moved. All the others leave it out.", "The hull is built from a list of measured and predicted phases of these elements, in the same method. Most of those were relaxed by a learned potential and then loosely by DFT, which in a few left the potential's cell as it was.", "Our list of phases has no other structure of this formula, so none was compared.", "The gap in r²SCAN+rVV10 is typically 20 to 30% too narrow, by our tests."], "structure": {"cell": {"a": 5.848, "c": 9.899}, "sites": [["Hg", "4d", 0, 0.5, 0.25], ["Si", "2a", 0, 0, 0], ["S", "8i", 0.2278, 0.2278, 0.1008]], "relaxed_in": "r²SCAN+rVV10", "before_relaxation": {"source": "a calculated one, made by putting other elements into a structure from the Materials Project or the Crystallography Open Database and relaxing it with the learned potential PET-OMat", "space_group": "I-42m", "cell": {"a": 5.982, "c": 10.066}, "sites": [["Hg", "4d", 0, 0.5, 0.25], ["Si", "2a", 0, 0, 0], ["S", "8i", 0.2227, 0.2227, 0.1023]]}}, "values": {"formation_energy_eV_per_atom": -0.449, "energy_above_hull_meV_per_atom": 12, "cohesive_energy_eV_per_atom": 3.11, "band_gap_eV": 1.56, "gap_is_direct": false, "least_direct_gap_eV": 1.74, "density_g_per_cm3": 5.47, "volume_Å3_per_atom": 24.18, "magnetic_order": "none", "formation_energy_with_spin_orbit_eV_per_atom": -0.456, "band_gap_with_spin_orbit_eV": 1.56, "least_direct_gap_with_spin_orbit_eV": 1.73, "dimensions_of_bonding": 3, "is_polar": false, "nearest_neighbours_Å": {"Si–S": 2.13, "Hg–S": 2.55}, "neighbours": {"Hg": "4 S at 2.55 Å [HgS₄ tetrahedron]", "Si": "4 S at 2.13 Å [SiS₄ tetrahedron, angles 103 to 124°]", "S": "1 Si at 2.13 Å and 2 Hg at 2.55 Å"}, "shortest_distances_of_other_pairs_Å": {"Hg–Si": 3.83}, "lowest_mixture_of_other_formulas": [{"formula": "HgS", "space_group": "P3_221", "share_of_atoms": 0.571, "formation_energy_eV_per_atom": -0.242, "structure_is_from": "the Materials Project"}, {"formula": "SiS2", "space_group": "P2_1/c", "share_of_atoms": 0.429, "formation_energy_eV_per_atom": -0.753, "structure_is_from": "the Materials Project"}], "energy_above_that_mixture_meV_per_atom": 12}, "notes_on_the_results": {"notes": ["Through its 4 S, Hg shares corners with 4 Hg (Hg–S–Hg 108°) and 4 Si. Through its 4 S, Si shares corners with 8 Hg.", "The formation energy is relative to solid Hg, diamond Si and orthorhombic S₈.", "The SiS₂ in the mixture lies 7 meV per atom below a measured form, which is in space group Ibam (COD 1010272).", "The relaxed crystal is itself among the listed phases, one from Alexandria.", "No moments survive from a start with parallel spins.", "The band gap is indirect, from the zone-boundary point k = (0.5, 0.5, 0) to Γ. The least direct gap lies at Γ. Here k is in the reciprocal axes of the conventional cell."], "on_the_method": {"known_error": "On compounds with a large volume per atom in our tests, it missed measured formation enthalpies by 0.06 eV per atom and volumes by 1.7% on average. Its competing phases and elements may have used any of our builds. Put on one zero, their energies agreed within 0.13 meV per atom in nine of ten, but about one magnetic run in fifty ended in another state."}}, "run_times": {"relaxation_and_ground_state": ["The learned potential PET-MAD, first guess at the structure, which DFT may not use (7 atoms): 9 s on 4 vCPUs (Intel Xeon).", "r²SCAN+rVV10 single point, 3 runs (7 atoms): from 4 s (32 k-points) to 8 s (245 k-points) on 4 vCPUs (AMD EPYC), summing to 19 s.", "r²SCAN+rVV10 relaxation (7 atoms, 75 k-points, 6 steps): 9 s on 4 vCPUs (AMD EPYC).", "r²SCAN+rVV10 single point with band energies, 2 runs (7 atoms, 75 k-points): 5 s (bands at 14 k-points) and 10 s (bands at 60 k-points) on 4 vCPUs (AMD EPYC).", "r²SCAN+rVV10+SOC single point with band energies (7 atoms, 32 k-points, bands at 7 k-points): 7 s on 4 vCPUs (AMD EPYC).", "Together these used 3.9 vCPU-minutes."]}}